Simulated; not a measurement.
{"formula": "CsLaFeZr6Cl18", "space_group": "P-31c", "property": "Mössbauer parameters", "of": {"nucleus": "57Fe"}, "method": {"name": "r²SCAN+rVV10", "program": "dft", "known_error": "In our tests its isomer shifts missed 37 measured ones by 0.07 mm/s on average, and its splittings were typically a quarter off, but far more in FeSi, FeP and FeSe and where d orbitals are nearly degenerate."}, "notes": ["The parameters are for atoms at rest. Velocities are for the γ ray of 14.41 keV. The splitting has the sign of eQVzz, for the excited level's tabulated quadrupole moment Q of +160 mb (Stone, IAEA, INDC(NDS)-0833, 2021).", "The isomer shift is against α-iron, at room temperature, from the density at the nucleus by a straight line that is fitted to the measured shifts of 37 sites.", "The remaining notes are on the crystal's structure and ground state.", "The gap of a halide in r²SCAN+rVV10 is typically 25 to 35% too narrow, by our tests."], "values": {"sites": {"Fe": {"isomer_shift_mm_per_s": -1.09, "quadrupole_splitting_mm_per_s": -0.01, "Vzz_1e21_V_per_m2": -0.082, "asymmetry": 0, "Vzz_axis": "along c"}}}, "structure": {"cell": {"a": 9.595, "c": 18.286}, "sites": [["Cs", "2c", "1/3", "2/3", 0.25], ["La", "2d", "2/3", "1/3", 0.25], ["Fe", "2b", 0, 0, 0], ["Zr", "12i", 0.0412, 0.2228, 0.5758], ["Cl", "12i", 0.0428, 0.2359, 0.3382], ["Cl", "12i", 0.0715, 0.4604, 0.6621], ["Cl", "12i", 0.1501, 0.4282, 0.0005]], "relaxed_in": "r²SCAN+rVV10", "starting_structure": "a measured one from the Crystallography Open Database"}, "ground_state": {"method": "r²SCAN+rVV10", "program": "dft", "energy_above_hull_meV_per_atom": 0, "magnetic_order": "none"}, "notes_on_the_results": {"notes": ["By Löwdin's projections, Fe's d orbitals hold 6.86 electrons, and dxy + dx²−y² − (dxz + dyz)/2 − dz² is 0.00, with z along the axis of Vzz. These counts move charge from anions to cations, so they compare only between sites with like neighbours, and to about 0.03 electron. A positive imbalance makes Vzz more positive, but uneven p orbitals, which aren't counted, often outweigh it."]}, "run_times": {"this_property": ["r²SCAN+rVV10 single point with electric field gradients (54 atoms, 32 k-points): 77 s on 16 vCPUs (Intel Xeon).", "r²SCAN+rVV10 single point (54 atoms, 32 k-points): 59 s on 16 vCPUs (AMD EPYC).", "Together these used 36 vCPU-minutes."]}}